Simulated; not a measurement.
{"formula": "C4H11GaN2S2", "space_group": "P2_1/c", "property": "lattice thermal conductivity", "of": {"temperature_K": 300}, "method": {"name": "the phonons' Boltzmann equation with three-phonon, four-phonon and isotope scattering, and wave-like tunnelling between branches, on forces from r²SCAN+rVV10", "program": "The DFT code, phono3py 4.13 and FourPhonon 1.3, with our own scripts for the force constants", "known_error": "In our tests near 300 K, some in PBEsol, crystals that were too anharmonic for this method or had imaginary modes came out at 0.3 to 4 times the measured value."}, "notes": ["An element's sites are numbered in the order in which the structure lists them.", "Wavevectors q are in the reciprocal axes of the conventional cell.", "The remaining notes are on the crystal's structure and ground state.", "The gap in r²SCAN+rVV10 is typically 20 to 30% too narrow, by our tests."], "caution": "Some of these results are doubtful; see the notes after them.", "values": {"conductivity_W_per_m_K": null}, "structure": {"cell": {"a": 6.015, "b": 15.563, "c": 8.581, "beta": 104.85}, "sites": [["N", "4e", 0.2039, 0.1469, 0.394], ["N", "4e", 0.2161, 0.2051, 0.712], ["H", "4e", 0.0695, 0.6021, 0.0122], ["H", "4e", 0.0761, 0.2082, 0.0262], ["H", "4e", 0.1276, 0.7406, 0.8883], ["H", "4e", 0.1463, 0.6813, 0.1628], ["H", "4e", 0.1737, 0.0994, 0.3084], ["H", "4e", 0.1591, 0.1538, 0.7686], ["H", "4e", 0.2449, 0.2415, 0.2937], ["H", "4e", 0.3256, 0.0538, 0.5782], ["H", "4e", 0.4477, 0.6571, 0.7261], ["H", "4e", 0.4625, 0.6013, 0.0042], ["H", "4e", 0.495, 0.2403, 0.6249], ["Ga", "4e", 0.2511, 0.5029, 0.4977], ["C", "4e", -0.0105, 0.1615, 0.4418], ["C", "4e", 0.027, 0.2305, 0.57], ["C", "4e", 0.3805, 0.1145, 0.5331], ["C", "4e", 0.4307, 0.1811, 0.6658], ["S", "4e", 0.0693, 0.543, 0.6915], ["S", "4e", 0.4766, 0.6009, 0.4154]], "relaxed_in": "r²SCAN+rVV10", "starting_structure": "a measured one from the Crystallography Open Database"}, "ground_state": {"method": "r²SCAN+rVV10", "program": "dft", "energy_above_hull_meV_per_atom": 96, "magnetic_order": "none"}, "notes_on_the_results": {"notes": ["The conductivity isn't settled, since the calculation gives its phonons a mean width of 13.8% of their frequencies, which is too wide for the method, whose limit is 8%. That width may be the method's error, since the crystal has stiff bonds, with phonons up to 3333 cm⁻¹, and where such bonds swing, as in a molecular ion, this method can overstate four-phonon scattering. Without four-phonon scattering, whose calculated rates are unsure once they are so high, the mean width would be 2.7%. The fitted force constants give no imaginary phonon.", "Much of the heat would pass by tunnelling between modes, which this method overestimates in a crystal of weakly bound layers, chains or molecules. The solution itself came to 2.28 W/(m K), as a mean over directions. That and the figures below may be far off, and count as no values. In our tests, crystals that were too anharmonic mostly came out at 0.4 to 0.9 times their measured conductivities, but CuI at 4 times. The force constants were fitted to the forces in 70 randomly displaced supercells, with Born charges found by perturbation theory with r²SCAN.", "By direction, the solution came to 2.61 W/(m K) along a, 2.44 along b and 1.97 along c, and its principal values are 1.72, 2.44 and 2.68. The lowest lies 16° from the normal to a and b. The lowest isn't settled, since much of it is tunnelling between modes, which this method overestimates across weakly bound layers or chains. The middle principal value, 2.44, may be too high, since 93% of it is tunnelling between modes, which this method overestimates across weakly bound chains or molecules.", "The heat capacity is 1.53 MJ/(m³ K). In displacements as large as classical thermal motion's, the cubic forces are 12% of the harmonic ones. The strongest bonds set that figure, which says little of a loosely held atom. Over all the modes, most of which carry little heat, the phonons' widths are on average 13.8% of their frequencies, and would be 2.7% without four-phonon scattering. Four-phonon collisions make 43% of the scattering of those that carry the heat.", "Half of the heat is carried by phonons below 69 cm⁻¹, and nine tenths below 318, in a spectrum that reaches 3333 and whose widest gap runs from 1659 to 2532. Half is carried by free paths of over 2.2 nm, in modes that hold 2.8% of the heat capacity. Half is carried by phonons that are faster than 1.8 km/s, and half by those that live longer than 1.1 ps. These medians follow whichever modes still carry the heat, so more scattering can raise them.", "By frequency, in steps of 50 cm⁻¹ from zero, the shares of the heat are 36, 26, 7, 9, 7, 0, 8 and 2%, with 5% above 400. By branch, counted from the lowest at each wavevector, the first 6 carry 13, 17, 3, 4, 1 and 1%, and the other 234 together 62%.", "These are the 8 modes with the largest shares of the heat on this mesh of 45 wavevectors, each with its number of equivalent wavevectors, its frequency, speed and lifetime, and their joint share: branch 1 at q = (1/5, 1/3, 0), ×4, 28 cm⁻¹, 1.9 km/s, 4.7 ps, 4.2%; branch 2 at q = (1/5, 1/3, 0), ×4, 32 cm⁻¹, 2.2 km/s, 3.5 ps, 4.2%; branch 1 at q = (1/5, 0, 0), ×2, 24 cm⁻¹, 2.0 km/s, 5.7 ps, 3.4%; branch 2 at q = (1/5, 0, 0), ×2, 24 cm⁻¹, 2.1 km/s, 4.2 ps, 2.7%; branch 1 at q = (0, 1/3, 0), ×2, 14 cm⁻¹, 1.9 km/s, 9.7 ps, 2.7%; branch 12 at q = (1/5, 1/3, 1/3), ×4, 70 cm⁻¹, 2.9 km/s, 1.7 ps, 2.3%; branch 2 at q = (0, 1/3, 0), ×2, 16 cm⁻¹, 2.1 km/s, 6.2 ps, 2.2%; branch 2 at q = (1/5, 0, −1/3), ×2, 34 cm⁻¹, 1.7 km/s, 4.2 ps, 2.1%. The modes nearest Γ also stand for the longer waves that the mesh misses, so their shares, and those of the lowest frequencies, depend on the mesh. The four-phonon rates are sampled at random, so the lifetime and share of a mode that is scattered mostly that way can be far off.", "It would be 21% higher without four-phonon scattering, the same with one isotope of each element, and the same by relaxation times, which treat every collision as resisting the flow. Tunnelling between modes gives 86% of it, or 2.0 W/(m K), which is left out of the shares of the heat above. In grains of 100 nm, whose walls scatter every phonon, it is 2.27 W/(m K), or 100% as much. That includes 2.0 W/(m K) of tunnelling, which was calculated again with the walls' scattering added to the modes' widths. Of the heat in those grains, tunnelling aside, half is carried below 69 cm⁻¹ and nine tenths below 318, and the lowest three branches carry 31%. Tunnelling isn't calculated again for the mean values without four-phonon scattering and with one isotope of each element, but is held at 2.0 W/(m K).", "By the fitted force constants, the lowest optical mode at Γ is 31 cm⁻¹, moving the atoms mostly along a, with 44% of its kinetic energy on Ga, 38% on S (19% on S2 and 19% on S1) and 11% on C; and the lowest mode of the waves that double the cell, at q = (0, 1/2, 0), is 20 cm⁻¹, moving the atoms mostly along a, with 34% of its kinetic energy on Ga, 31% on S (16% on S2 and 15% on S1), 19% on C and 11% on N. Under 40 cm⁻¹ the fit can be off by tens of cm⁻¹, and can hide a weak instability. A mode can be low because its atoms are heavy, so these shares needn't show which atom is held most loosely.", "At 300 K its phonons are strongly damped. Heat then also shifts their frequencies, which is left out, and can change the value by a third or more. The widths and the four-phonon share may be too high, and the conductivity too low, since the crystal has stiff bonds, with phonons up to 3333 cm⁻¹, and where such bonds swing, as in a molecular ion, this method can overstate four-phonon scattering. Hydrogen's zero-point motion is large, and its effect on the force constants is left out. In our test, r²SCAN gave LiH 1.5 times its measured conductivity, and NaH 3 times a pressed pellet's.", "In its harmonic spectrum, by frozen waves, a mode at Γ or on the zone's boundary is too soft, beside the calculation's noise, to be sure of its frequency or that it's real."]}, "run_times": {"this_property": ["Drawing of randomly displaced supercells: 20 s on 4 vCPUs (AMD EPYC).", "r²SCAN+rVV10 single point, 74 runs: from 10 s (320 atoms, 1 k-point) to 75 s (400 atoms, 2 k-points) on 16 vCPUs, summing to 36 min.", "r²SCAN DFPT permittivity and Born charges with their ground state (80 atoms, 12 k-points, further k-points of its own for the field's response): 82 s on 16 vCPUs (Intel Xeon).", "phono3py and FourPhonon, phonon Boltzmann transport with three-phonon scattering and randomly sampled four-phonon processes, after a fit of force constants to given forces (80 atoms, 45 three-phonon q-points): 79 min on 16 vCPUs (Intel Xeon).", "Together these used 31 vCPU-hours."]}}